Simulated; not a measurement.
{"formula": "V4SiTe4S4", "space_group": "F-43m", "property": "magnetic ground state among collinear orders", "method": {"name": "r²SCAN", "program": "dft", "known_error": "On insulators without a U in our tests, it told rightly whether a magnet has a net moment or is an antiferromagnet in 124 of 135, missed measured ordered moments by 0.4 μB on average, and gave an order to 9 of 22 that really have none. Its competing phases and elements may have used one too. Put on one zero, their energies agreed within 0.13 meV per atom in nine of ten, but about one magnetic run in fifty ended in another state."}, "notes": ["The moments are spins alone, and a site's is that within a sphere whose radius is about 0.4 of its atom's shortest bond.", "The values with spin–orbit coupling rest on a further run, with no atom moved and the spins started along c. All the others leave it out."], "caution": "Some of these results are doubtful; see the notes after them.", "structure": {"cell": {"a": 10.699}, "sites": [["V", "16e", 0.4022, 0.4022, 0.4022], ["Si", "4a", 0, 0, 0], ["Te", "16e", 0.1349, 0.1349, 0.1349], ["S", "16e", 0.6168, 0.6168, 0.6168]], "relaxed_in": "r²SCAN", "starting_structure": "a calculated one, made by putting other elements into a structure from the Materials Project or the Crystallography Open Database and relaxing it with the learned potential PET-OMat"}, "values": {"magnetic_order": "antiferromagnetic", "kind_of_order_is_decided_in_this_method": false, "net_moment_μB_per_formula_unit": 0.0, "site_moments_μB": {"V": [1.38, -1.38], "Te": [0.04, -0.04], "S": [0.05, -0.05]}, "with_spin_orbit": {"sizes_of_spin_moments_μB": {"V": 1.38}}, "without_it_on_the_same_k_points": {"sizes_of_spin_moments_μB": {"V": 1.38}}, "list_of_orders": [{"order": "the ground state's order (spins opposed in 2/3 of the V–V pairs at 2.82 Å, none at 4.66 Å and 2/3 at 6.54 Å)", "energy_meV_per_magnetic_atom": -23}, {"order": "spins opposed in 2/3 of the V–V pairs at 2.82 Å, 2/3 at 4.66 Å and 1/3 at 6.54 Å", "energy_meV_per_magnetic_atom": -23}, {"order": "spins opposed in 2/3 of the V–V pairs at 2.82 Å, 2/3 at 4.66 Å and 2/3 at 6.54 Å", "energy_meV_per_magnetic_atom": -23}, {"order": "spins opposed in none of the V–V pairs at 2.82 Å, 2/3 at 4.66 Å and 2/3 at 6.54 Å (0.9 μB on V)", "energy_meV_per_magnetic_atom": -12.7}, {"order": "parallel spins (0.9 μB on V)", "energy_meV_per_magnetic_atom": 0}]}, "ground_state": {"method": "r²SCAN", "program": "dft", "energy_above_hull_meV_per_atom": 69}, "notes_on_the_results": {"notes": ["By their coarse meshes of k-points, the list's energies can be several meV off.", "The magnetic order is undecided, since the states that were compared may fill their orbitals differently. The values are for the one that ends lowest. Spins are opposed in 2/3 of the V–V pairs at 2.96 Å. The spins form (100) layers 2.1 to 3.3 Å apart, two up and two down.", "This is the lowest state found from 15 collinear starts. The list's distances and energies, per V, are from rougher runs with fewer k-points, on the structure to which parallel spins first relaxed. With the two compared states relaxed and with the full k-points, this state lies 34 meV per V below parallel spins. The list leaves out further states, from −9.6 up. In the list, the state at 0 is a metal.", "The starting structure's symmetry leaves electrons in a partly filled degenerate level, which this order's lower symmetry splits. Parallel spins weren't found with it split alike, so the difference between the two isn't a coupling of spins alone.", "In its magnetic order, a distortion strains the crystal by up to 1.0% and shifts atoms by up to 0.02 Å, which is averaged out in the structure that is given. Before that averaging, V has 3 S (2 at 2.29 and 1 at 2.36 Å).", "Without a U, the gap in r²SCAN of a compound with moments on an open d shell can be several times too narrow."]}}